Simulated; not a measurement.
{"formula": "CsAg2GaF6", "space_group": "R-3", "property": "Bader charges", "method": {"name": "r²SCAN, with Bader's analysis of the density", "program": "our DFT code", "known_error": "In our tests on over 100 crystals, our DFT code's and VASP's mean charges of an element differed by 0.01 e in the median, and by about 0.3 e at most, in perchlorates, where our DFT code's match a calculation with all the electrons."}, "notes": ["A Bader charge is not an oxidation state: in a salt it's usually smaller, and in an alloy it also counts how the atoms share the space.", "Our own script averages the atoms' charges, and gives any maximum of the density on a bond between two like atoms of a non-metal or metalloid to those atoms.", "The remaining notes are on the crystal's structure and ground state.", "r²SCAN puts Cu's and Ag's filled d levels too high, so such a compound's gap is typically 1 to 2 eV too narrow, and can close."], "values": {"mean_charges_e": {"Cs": 0.92, "Ag": 0.78, "Ga": 2.19, "F": -0.78}, "mean_basin_volumes_Å3": {"Cs": 34.7, "Ag": 21.3, "Ga": 6.5, "F": 14.4}}, "structure": {"cell": {"a": 6.321, "c": 14.742}, "sites": [["Cs", "3a", 0, 0, 0], ["Ag", "6c", 0, 0, 0.2798], ["Ga", "3b", 0, 0, 0.5], ["F", "18f", 0.0464, 0.2632, 0.4244]], "relaxed_in": "r²SCAN", "starting_structure": "a calculated one from the Alexandria database"}, "ground_state": {"method": "r²SCAN", "program": "our DFT code", "energy_above_hull_meV_per_atom": 47, "magnetic_order": "none"}, "run_times": {"this_property": ["Our DFT code, r²SCAN single point with Bader charges (10 atoms, 6×6×6 k-mesh): 19 s on 4 vCPUs (Intel Xeon)."]}}